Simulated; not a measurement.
{"material": "amorphous SiO₂/largely crystalline HfO₂ with an oxide layer of 50% Lu and 50% Y", "family": "dipole layers between amorphous silica and largely crystalline hafnia", "design": {"dopant": "Lu", "codopant": "Y", "share": 50}, "added_cations_1e14_per_cm2": {"Lu": 3.63, "Y": 3.63}, "method": "Learned potentials made this structure. NEP89 quenched the two films, and PET-MAD relaxed them, and then, with every mass set to 25 u, melted the middle of the stack at 5000 K, held it at 3200 K for 4.5 ps, cooled it to 1400 K in 9 ps and then to 100 K, and relaxed it. r²SCAN at 500 eV (PAW, Γ point, dipole correction) then relaxed it for up to 12 steps, towards 0.12 eV/Å. Atoms tagged 0 stayed where the potentials put them, and those tagged 2 moved as one body. The undoped stacks' and crystalline oxides' values were calculated beforehand in the DFT code, with the same PAW files. A threshold shift is the vacuum step of a blank, which is the same stack with a layer of HfO₂, less this stack's.", "check_against_measurements": "This method missed its check: for six elements, differences between mean shifts were 0.32 V off, where 0.25 was allowed and predicting no change gives 0.44. That supports a large change's direction, and not its size. The other quantities are unchecked. No measured shift was compared for Lu. Measured with Y alone, in other stacks: −0.14 V for 0.1 nm of its oxide, and −0.22 V for 0.7 nm (Zheng et al., IEEE Transactions on Electron Devices, 2022).", "limits": "There is no silicon channel, gate metal or fixed charge, and the layer was put at the interface by hand. The potentials have no explicit long-range electrostatics. PET-MAD's energies favour large dipoles more than r²SCAN's do, so it probably exaggerates differences between layers. The slab's free faces can set its gap. The melt's height is fixed by an assumed volume for each oxide, which the added thickness mostly repeats.", "note": "This is one small glass. Its step scatters from glass to glass by 0.6 to 1.2 V, depending on the layer, so only the mean of many is a prediction. A state's shares are as the DFT code divides it among the atoms, and another division would give other shares.", "zero_of_the_shifts": "The blank only adds HfO₂ to HfO₂, which should shift nothing, yet its vacuum step lies 0.26 ± 0.05 V from that of the stack with no layer, for an unknown cause. So the zero of these shifts is unsure by about that much, and those from the blank were mostly more negative than the measured ones.", "threshold_shift_of_all_cells_V": {"mean": -0.373, "standard_error": 0.077, "cells": 128, "mean_from_the_stack_with_no_layer": -0.108}, "r2SCAN": {"vacuum_step_hafnia_less_silica_eV": -0.12, "slab_gap_eV": 4.007, "highest_filled_state_shares": {"O": 0.95, "Si": 0.0, "Hf": 0.04, "Y": 0.01, "Lu": 0.0}, "lowest_empty_state_shares": {"O": 0.71, "Si": 0.24, "Hf": 0.01, "Y": 0.02, "Lu": 0.02}, "threshold_shift_V": -1.705, "largest_force_left_eV_per_angstrom": 0.077, "dopants": {"Lu": {"effective_coordination_number": 4.84, "oxygen_bond_angstrom": 2.184, "share_of_its_oxygens_on_Si": 0.57, "share_of_its_oxygens_on_Hf": 0.48}, "Y": {"effective_coordination_number": 5.2, "oxygen_bond_angstrom": 2.265, "share_of_its_oxygens_on_Si": 0.5, "share_of_its_oxygens_on_Hf": 0.45}}, "Si_O_Si_bridges": 41, "oxygens_on_one_Si": 14, "O_O_bonds": 0}, "structure_from_the_learned_potentials": {"cell_angstrom": [10.5, 10.5, 29.0], "elements": "O Si O O O O O O Si Si O O O Si O O O Si O O Si O O O Si Si O Si Si Si Si O O O O O O Si Si O Si O Si O O O O O Si Si O O O Si O O O Si O O Si O Si O O Si Si O O O O O Hf O O O Hf O O O O O O O O O Hf O Hf O O O O O O O Hf O O O O O Hf O Hf O O O Hf O Hf Hf Hf O O O Hf O Hf Hf O O O Hf Hf O Hf O Hf O O Hf O O O Hf O Hf Hf Hf O Hf O O O O O Y O O Lu Lu Y Y O O O O O Lu Lu O O Y", "tags": "11000011000111110101000110110001100010001001010111000100100101010110100021211122221122221212212211122111121222221212111121122122212211111212211111111111111111111111", "positions_angstrom": [[8.884, 2.531, 11.237], [0.758, 1.245, 9.216], [7.84, 9.416, 5.63], [8.157, 5.403, 7.42], [1.144, 0.239, 5.877], [3.814, 4.537, 5.618], [6.789, 8.979, 10.498], [4.599, 9.772, 10.129], [5.002, 1.686, 6.153], [2.759, 5.348, 6.58], [5.724, 2.92, 5.407], [2.856, 3.91, 11.0], [6.695, 0.933, 9.671], [5.395, 9.157, 11.489], [6.946, 2.289, 13.471], [5.044, 4.502, 12.391], [7.448, 3.324, 8.928], [9.261, 4.05, 11.396], [1.737, 1.59, 7.999], [3.23, 0.151, 12.584], [8.158, 5.497, 5.792], [0.932, 2.723, 5.679], [3.029, 6.828, 5.999], [9.106, 4.861, 9.956], [9.981, 8.897, 11.883], [9.995, 9.21, 8.683], [9.908, 8.723, 10.241], [1.413, 3.245, 11.278], [6.322, 9.556, 6.196], [4.019, 7.942, 6.615], [8.679, 4.283, 8.47], [4.971, 5.51, 10.025], [8.516, 4.552, 12.815], [1.177, 5.092, 6.479], [6.14, 9.698, 7.814], [0.122, 8.522, 5.634], [0.975, 9.561, 12.34], [4.744, 5.787, 8.477], [5.435, 4.437, 5.861], [9.903, 0.354, 8.732], [7.787, 3.542, 14.099], [5.652, 0.36, 5.536], [0.051, 3.935, 6.257], [9.062, 2.995, 14.964], [9.838, 3.474, 7.652], [4.723, 7.927, 12.254], [8.956, 8.503, 7.67], [1.611, 0.34, 10.26], [1.832, 0.428, 11.869], [6.158, 2.378, 9.049], [4.578, 7.365, 8.051], [5.369, 8.294, 5.783], [9.338, 4.465, 5.303], [2.272, 6.468, 15.039], [8.583, 6.984, 5.392], [2.973, 9.179, 6.524], [0.667, 2.707, 9.93], [1.333, 9.26, 6.481], [5.412, 1.902, 7.698], [0.343, 4.344, 11.883], [9.041, 8.372, 6.048], [1.269, 5.266, 15.449], [1.845, 1.586, 6.38], [1.597, 7.008, 13.656], [5.596, 4.886, 7.424], [4.478, 4.217, 10.959], [6.04, 9.93, 9.373], [3.397, 1.702, 5.97], [9.638, 7.578, 12.732], [3.217, 5.222, 8.163], [0.969, 8.95, 8.038], [6.674, 5.241, 5.163], [6.449, 7.73, 23.411], [9.895, 10.394, 15.311], [10.405, 5.992, 23.784], [10.047, 7.42, 18.03], [7.815, 10.036, 18.669], [9.422, 0.921, 17.992], [2.347, 9.488, 23.832], [5.152, 9.479, 23.781], [2.666, 4.232, 22.008], [10.446, 4.243, 21.821], [3.815, 9.476, 20.164], [6.543, 1.051, 18.708], [2.348, 5.982, 23.825], [7.921, 0.733, 22.02], [6.447, 0.731, 23.408], [7.593, 9.484, 23.837], [9.77, 4.294, 19.604], [10.452, 0.735, 21.824], [4.174, 2.465, 15.344], [10.397, 2.495, 23.775], [2.671, 0.733, 22.016], [9.966, 4.802, 17.634], [5.202, 7.725, 21.822], [7.924, 7.738, 22.026], [3.224, 2.527, 16.957], [4.037, 5.81, 20.164], [5.836, 10.342, 12.485], [5.195, 4.229, 21.815], [2.341, 2.487, 23.826], [9.242, 9.548, 20.103], [4.85, 0.678, 19.621], [7.537, 8.701, 17.192], [5.698, 8.901, 16.046], [10.454, 7.749, 21.832], [5.139, 2.935, 10.16], [7.918, 4.239, 22.014], [3.786, 5.982, 22.298], [7.588, 2.484, 23.826], [9.036, 5.988, 22.31], [1.198, 4.236, 23.404], [10.007, 1.581, 16.142], [5.201, 0.726, 21.82], [1.12, 9.844, 19.166], [5.15, 5.975, 23.776], [4.967, 7.788, 19.6], [6.254, 6.412, 18.807], [0.312, 7.972, 19.733], [1.122, 5.991, 17.543], [5.146, 2.483, 23.773], [6.352, 9.219, 19.766], [1.126, 5.384, 19.608], [1.204, 7.738, 23.414], [1.198, 0.736, 23.409], [1.204, 2.692, 19.466], [3.787, 9.483, 22.303], [7.593, 5.98, 23.835], [9.031, 2.488, 22.301], [4.666, 3.718, 18.377], [10.403, 9.496, 23.795], [3.782, 2.483, 22.296], [1.41, 1.839, 16.444], [3.852, 2.404, 20.27], [2.062, 7.509, 18.809], [5.941, 4.58, 19.552], [7.743, 4.286, 18.891], [6.444, 4.232, 23.403], [0.124, 1.034, 19.687], [9.04, 9.488, 22.315], [2.672, 7.735, 22.019], [2.752, 4.136, 19.588], [9.186, 2.419, 20.263], [9.204, 6.122, 20.244], [6.901, 4.647, 14.843], [3.667, 0.786, 17.953], [2.446, 4.398, 17.615], [7.638, 0.968, 11.837], [9.146, 6.815, 15.418], [6.64, 10.454, 15.315], [10.188, 5.87, 13.91], [5.132, 1.002, 14.225], [8.241, 6.282, 17.446], [3.037, 8.678, 13.489], [1.429, 1.96, 12.287], [4.016, 9.666, 15.167], [4.571, 8.428, 17.719], [8.918, 9.941, 12.51], [3.851, 6.447, 14.776], [5.609, 5.946, 13.798], [2.593, 9.24, 17.646], [6.491, 7.698, 14.736], [2.0, 7.553, 16.248], [8.559, 8.819, 14.696]]}, "structure_after_r2SCAN": {"cell_angstrom": [10.5, 10.5, 29.0], "elements": "O Si O O O O O O Si Si O O O Si O O O Si O O Si O O O Si Si O Si Si Si Si O O O O O O Si Si O Si O Si O O O O O Si Si O O O Si O O O Si O O Si O Si O O Si Si O O O O O Hf O O O Hf O O O O O O O O O Hf O Hf O O O O O O O Hf O O O O O Hf O Hf O O O Hf O Hf Hf Hf O O O Hf O Hf Hf O O O Hf Hf O Hf O Hf O O Hf O O O Hf O Hf Hf Hf O Hf O O O O O Y O O Lu Lu Y Y O O O O O Lu Lu O O Y", "tags": "11000011000111110101000110110001100010001001010111000100100101010110100021211122221122221212212211122111121222221212111121122122212211111212211111111111111111111111", "positions_angstrom": [[8.915, 2.475, 11.162], [0.768, 1.229, 9.217], [7.84, 9.416, 5.63], [8.157, 5.403, 7.42], [1.144, 0.239, 5.877], [3.814, 4.537, 5.618], [6.864, 8.918, 10.421], [4.658, 9.716, 10.123], [5.002, 1.686, 6.153], [2.759, 5.348, 6.58], [5.724, 2.92, 5.407], [2.867, 3.9, 11.001], [6.728, 0.917, 9.663], [5.488, 9.052, 11.443], [6.958, 2.232, 13.406], [5.103, 4.415, 12.352], [7.448, 3.324, 8.928], [9.261, 3.994, 11.354], [1.737, 1.59, 7.999], [3.298, 0.078, 12.498], [8.158, 5.497, 5.792], [0.932, 2.723, 5.679], [3.029, 6.828, 5.999], [9.126, 4.851, 9.942], [10.036, 8.832, 11.852], [9.995, 9.21, 8.683], [9.944, 8.676, 10.211], [1.44, 3.204, 11.28], [6.322, 9.556, 6.196], [4.019, 7.942, 6.615], [8.679, 4.283, 8.47], [4.978, 5.479, 10.014], [8.473, 4.504, 12.734], [1.177, 5.092, 6.479], [6.14, 9.698, 7.814], [0.122, 8.522, 5.634], [1.032, 9.494, 12.285], [4.744, 5.787, 8.477], [5.435, 4.437, 5.861], [9.903, 0.354, 8.732], [7.818, 3.466, 14.04], [5.652, 0.36, 5.536], [0.051, 3.935, 6.257], [9.144, 2.898, 14.787], [9.838, 3.474, 7.652], [4.808, 7.808, 12.161], [8.956, 8.503, 7.67], [1.634, 0.307, 10.227], [1.881, 0.37, 11.833], [6.173, 2.354, 9.048], [4.578, 7.365, 8.051], [5.369, 8.294, 5.783], [9.338, 4.465, 5.303], [2.33, 6.348, 14.854], [8.583, 6.984, 5.392], [2.973, 9.179, 6.524], [0.697, 2.689, 9.924], [1.333, 9.26, 6.481], [5.412, 1.902, 7.698], [0.338, 4.275, 11.877], [9.041, 8.372, 6.048], [1.343, 5.135, 15.258], [1.845, 1.586, 6.38], [1.689, 6.858, 13.445], [5.596, 4.886, 7.424], [4.491, 4.177, 10.936], [6.084, 9.914, 9.37], [3.397, 1.702, 5.97], [9.698, 7.495, 12.66], [3.217, 5.222, 8.163], [0.969, 8.95, 8.038], [6.674, 5.241, 5.163], [6.415, 7.555, 23.173], [9.976, 10.298, 15.147], [10.371, 5.817, 23.547], [10.08, 7.254, 17.843], [7.82, 9.919, 18.475], [9.435, 0.777, 17.788], [2.313, 9.313, 23.594], [5.118, 9.304, 23.543], [2.632, 4.058, 21.77], [10.412, 4.069, 21.584], [3.788, 9.306, 19.916], [6.578, 0.953, 18.556], [2.314, 5.807, 23.588], [7.887, 0.559, 21.782], [6.413, 0.556, 23.17], [7.559, 9.309, 23.6], [9.776, 4.11, 19.388], [10.418, 0.56, 21.587], [4.153, 2.408, 15.136], [10.363, 2.32, 23.538], [2.637, 0.558, 21.779], [9.999, 4.626, 17.429], [5.168, 7.55, 21.585], [7.89, 7.563, 21.789], [3.283, 2.407, 16.79], [4.024, 5.645, 19.935], [5.934, 10.227, 12.441], [5.161, 4.055, 21.577], [2.307, 2.312, 23.589], [9.229, 9.387, 19.88], [4.873, 0.509, 19.41], [7.591, 8.565, 16.997], [5.746, 8.787, 15.895], [10.42, 7.574, 21.594], [5.118, 2.895, 10.125], [7.884, 4.064, 21.777], [3.752, 5.807, 22.06], [7.554, 2.309, 23.588], [9.002, 5.813, 22.073], [1.164, 4.061, 23.167], [10.065, 1.474, 15.989], [5.167, 0.551, 21.582], [1.111, 9.702, 18.944], [5.116, 5.8, 23.539], [4.944, 7.61, 19.375], [6.262, 6.246, 18.615], [0.345, 7.825, 19.521], [1.132, 5.85, 17.341], [5.112, 2.308, 23.536], [6.314, 9.092, 19.51], [1.118, 5.256, 19.404], [1.17, 7.563, 23.177], [1.164, 0.562, 23.172], [1.164, 2.568, 19.291], [3.753, 9.308, 22.066], [7.559, 5.806, 23.598], [8.997, 2.313, 22.064], [4.688, 3.554, 18.146], [10.369, 9.321, 23.558], [3.748, 2.309, 22.059], [1.456, 1.698, 16.307], [3.828, 2.236, 20.027], [2.095, 7.367, 18.592], [5.955, 4.399, 19.334], [7.742, 4.112, 18.64], [6.41, 4.057, 23.165], [0.123, 0.886, 19.485], [9.006, 9.313, 22.078], [2.638, 7.56, 21.782], [2.735, 3.991, 19.391], [9.152, 2.235, 20.028], [9.158, 5.93, 19.996], [6.97, 4.554, 14.851], [3.741, 0.623, 17.712], [2.446, 4.247, 17.43], [7.712, 0.905, 11.838], [9.209, 6.668, 15.304], [6.658, 10.404, 15.276], [10.246, 5.752, 13.787], [5.15, 0.892, 14.14], [8.254, 6.093, 17.326], [3.084, 8.567, 13.366], [1.478, 1.901, 12.265], [4.068, 9.559, 15.011], [4.581, 8.244, 17.493], [8.982, 9.875, 12.471], [3.919, 6.361, 14.659], [5.706, 5.855, 13.744], [2.619, 9.12, 17.449], [6.576, 7.641, 14.552], [1.999, 7.457, 16.017], [8.637, 8.684, 14.662]]}, "run_times": ["melt and quench of 2 cells with the learned potential PET-MAD, 64 runs (164 atoms): 2,047 to 5,212 s each on 4 vCPUs (AMD EPYC, Intel Xeon).", "r²SCAN relaxation, 128 runs (164 atoms): 135 to 1,045 s each on 16 vCPUs (AMD EPYC, Intel Xeon).", "HSE06 single point, 4 runs (164 atoms): 810 to 1,024 s each on 16 vCPUs (Intel Xeon)."]}